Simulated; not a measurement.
{"fragment": "Co(NO)", "formula": "CoNO", "face": "CoSi₂(110)", "about": "Part of a network of reactions for the thermal atomic layer deposition of CoSi2 on itself. The slab was cut from the crystal at rev-vdW-DF2's lattice (a = 5.349 Å), and is 7.6 Å thick, with its lowest 60% of atoms held and Co and Si outermost. In rev-vdW-DF2 its surface energy is 16% above that of the lowest face that was tried, (111), at chemical potentials midway between those of the film's equilibria with its two neighbouring solids. In rev-vdW-DF2's tests of this slab with Cl, CO and an adatom, a finer k-mesh than the energies' moved an energy of adsorption by up to 0.03 eV (1.8%), a wider cell (where the site was the same) by 0.02 eV (1.3%), and more held layers by 0.03 eV (1.8%), where the percentages are of those energies' mean size.", "method": "Plane-wave PAW DFT. rev-vdW-DF2 made the structures and vibrations, from starts that learned potentials proposed, and r²SCAN+rVV10, optB88-vdW and RPBE are single points on those structures. optB88-vdW is close kin to rev-vdW-DF2, so their agreement shows little, and RPBE has no dispersion, so it binds large fragments too weakly. A star marks what is adsorbed. Each fragment is alone in its cell on a clean face, where a film that grows is crowded and rough. Energies are electronic, with no zero-point energy unless they say so. The slab is Co30Si60, with its lowest 54 atoms held, in a cell of 1.21 nm² by 25 Å, with a dipole correction. Its k-mesh is 2×2 shifted for structures and 3×3 shifted for energies, which are extrapolated from a Gaussian smearing of 0.2 eV. Each energy had a search for lower electronic states. rev-vdW-DF2's also tested for a magnet, and the other methods have spin only where it found one. Free molecules and solids were relaxed in rev-vdW-DF2 too, in cells and meshes of their own, and each method has one cutoff for them and the slab. Atoms count as bonded within 1.22 times the sum of their covalent radii plus 0.1 Å, and hollows of different stacking aren't told apart. Wavenumbers are with the slab held still, so by the reduced mass the stretch of a bond to one of its atoms is too low, by up to about half where that atom is much the lighter.", "search": "The learned potential PET-MAD relaxed 112 starts, which were made by docking it at random sites. It then tried 64 changes to the lowest. Another learned potential relaxed 144 more starts. DFT relaxed 5 of the proposed structures.", "known_errors": ["Against 9 binding energies of H, O and small molecules on Ru, Rh and Ir, derived from measurements, the mean absolute error was 0.33 eV (29% of the mean size) in rev-vdW-DF2, 0.49 (43%) in r²SCAN+rVV10, 0.33 (29%) in optB88-vdW and 0.29 (25%) in RPBE. In rev-vdW-DF2, all of them were too strong. RPBE's error is mostly that of NH₃ and two alkanes, which it binds too weakly or not at all. In rev-vdW-DF2, 7 differences between them of over 0.2 eV (0.61 on average) were 25% off, and 100% had the right sign. So rev-vdW-DF2 missed our pass mark (0.2 eV and 25%, with differences under 50% off and 85% right in sign). Trends between faces are barely tested. No measured case had a halogen, a precursor or a large ligand, or was on Mo or a compound.", "In all 26 whole reactions that were checked against tabulated enthalpies (of metal halides, carbonyls and RuO₄), all four methods put the way from the gaseous precursor to the film too far uphill, by a mean 1.6 to 1.9 eV a molecule (47% to 57% of the mean size). Their spread doesn't show this error, and how it's shared among the steps is unknown.", "A random 75 early fragments were searched again, about three times as hard and from another seed. In rev-vdW-DF2 that found a state over 0.1 eV lower (3% of a mean formation energy) in 6 of them, by at most 0.8 eV. The larger ones among them had had about 50 to 65 starts on PET-MAD, where later ones have 112."], "first_starts_that_became_something_else_on_PET-MAD": {"CoN* + O*": 5, "Co* + NO*": 2, "CoON*": 1}, "formation_energy_eV": {"reaction": "Co(solid) + NH3(g) + H2O(g) → Co(NO)* + 2.5 H2(g)", "rev-vdW-DF2": 1.37, "r²SCAN+rVV10": 1.7, "optB88-vdW": 1.29, "RPBE": 1.91, "range": "0.62 eV, 40% of their mean size (0.41 eV without RPBE)", "signs": "agree"}, "in_rev-vdW-DF2": {"bonded": "Co to 4 Co and 6 Si; N to 1 Si; O to 1 Si", "bonds_to_the_slab_Å": {"Co1–Si(s)": [2.35, 2.37, 2.38, 2.4, 2.55, 2.67], "Co1–Co(s)": [2.61, 2.64, 2.65, 2.72], "N2–Si(s)": [1.79], "O3–Si(s)": [1.7]}, "own_bonds_Å": {"Co1–N2": 1.9, "N2–O3": 1.48}, "bader_charge_e": -1.78, "bader_charges_e": {"Co1": 0.05, "N2": -0.88, "O3": -0.96}, "work_function_eV": {"clean": 5.09, "with_it": 5.39}, "d_band_centre_of_the_bonded_atoms_when_clean_eV": -1.32, "largest_move_of_a_slab_atom_Å": 0.33, "poses_and_their_eV_above_it_on_the_structures_mesh": [["Co to 4 Co and 6 Si; N to 1 Si; O to 1 Si", 0.0], ["Co to 4 Co and 6 Si", 0.15], ["Co to 4 Co and 6 Si; N to 1 Co and 1 Si; O to 1 Co", 0.2], ["Co to 3 Co and 4 Si", 0.2], ["Co to 4 Co and 6 Si; N to 1 Co and 1 Si; O to 1 Si", 0.36]], "structure_Å": "Co1 0.00 0.00 0.01; N2 -0.78 1.19 1.26; O3 -0.01 2.41 1.56; Co(s) -0.59 1.87 -1.78; Co(s) 0.64 -1.68 -1.88; Si(s) 1.32 0.53 -1.93; Si(s) -1.27 -0.36 -1.95; Co(s) 2.53 1.00 -0.07; Co(s) -2.51 -0.82 -0.10; Si(s) -2.09 1.46 0.07; Si(s) -0.67 -2.25 0.00; Si(s) 0.79 2.55 0.07; Si(s) 2.02 -1.26 0.00"}, "run_times": ["a search for a fragment's poses with the learned potential PET-MAD (93 atoms): 952 s on 16 vCPUs (Intel Xeon).", "relaxations with a learned potential, and not DFT (93 atoms): 26 s on one shared H100.", "rev-vdW-DF2 relaxation of a slab, 6 runs (90 to 93 atoms): 25 to 355 s each on 16 vCPUs (AMD EPYC, Intel Xeon).", "rev-vdW-DF2 single point on a slab, with a search for lower electronic states, 3 runs (90 to 93 atoms): 59 to 470 s each on 16 vCPUs (AMD EPYC, Intel Xeon).", "r²SCAN+rVV10 single point on a slab, with a search for lower electronic states, 2 runs (90 to 93 atoms): 132 to 188 s each on 16 vCPUs (AMD EPYC).", "optB88-vdW single point on a slab, with a search for lower electronic states, 2 runs (90 to 93 atoms): 62 to 154 s each on 16 vCPUs (Intel Xeon).", "RPBE single point on a slab, with a search for lower electronic states, 2 runs (90 to 93 atoms): 33 to 38 s each on 16 vCPUs (AMD EPYC, Intel Xeon).", "rev-vdW-DF2 force constants of an adsorbate by finite differences in the DFT code (93 atoms): 662 s on 16 vCPUs (Intel Xeon)."]}